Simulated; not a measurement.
{"formula": "Ca5(BO3)3F", "space_group": "Cm", "property": "relaxed structure and ground state", "method": {"name": "LAK", "program": "VASP 6.6.1", "in_general": "The crystal is relaxed with density functional theory in VASP, a plane-wave PAW code, using LAK, a meta-GGA functional, with spin. DFT starts from a learned potential's guess (PET-MAD or PET-OMat) where that lies near the starting structure, and from the starting structure too where the guess goes far. A few collinear magnetic orders are tried wherever a moment survives, and the relaxation keeps the starting symmetry unless such an order lowers it. All this is at 0 K, for perfectly ordered crystals, without zero-point energy, spin–orbit coupling, a Hubbard U or long-range dispersion forces. VASP gives the energies, forces and stresses, and our own optimiser moves the atoms and the cell, with the stress corrected for the finite cutoff."}, "structure": {"cell": {"a": 8.143, "b": 16.089, "c": 3.545, "beta": 100.76}, "sites": [["Ca", "2a", 0, 0, 0], ["Ca", "4b", 0.1126, 0.3825, 0.2931], ["Ca", "4b", 0.2354, 0.1781, 0.6365], ["B", "2a", 0.3547, 0, 0.6752], ["B", "4b", 0.4195, 0.304, 0.0494], ["O", "2a", 0.1829, 0, 0.5872], ["O", "4b", 0.0568, 0.1453, 0.0612], ["O", "4b", 0.2645, 0.3272, 0.8472], ["O", "4b", 0.432, 0.2282, 0.2352], ["O", "4b", 0.4417, 0.0741, 0.7203], ["F", "2a", 0.7956, 0, 0.3935]], "relaxed_in": "LAK", "starting_structure": "a measured one from the Crystallography Open Database", "before_relaxation": {"space_group": "Cm", "cell": {"a": 8.129, "b": 16.051, "c": 3.539, "beta": 100.94}, "sites": [["Ca", "2a", 0, 0, 0], ["Ca", "4b", 0.1125, 0.3825, 0.2958], ["Ca", "4b", 0.2343, 0.1782, 0.6337], ["B", "2a", 0.3556, 0, 0.674], ["B", "4b", 0.42, 0.3043, 0.047], ["O", "2a", 0.1826, 0, 0.581], ["O", "4b", 0.0566, 0.1439, 0.055], ["O", "4b", 0.263, 0.3278, 0.843], ["O", "4b", 0.4359, 0.2293, 0.235], ["O", "4b", 0.444, 0.0737, 0.722], ["F", "2a", 0.7952, 0, 0.388]]}}, "values": {"volume_Å3_per_atom": 12.67, "density_g_per_cm3": 2.88, "formation_energy_eV_per_atom": -3.243, "band_gap_eV": 4.79, "least_direct_gap_eV": 4.79, "magnetic_order": "none"}, "measured": ["Measured at an unlisted temperature: a = 8.129 Å, b = 16.051 Å, c = 3.539 Å and β = 100.94° (Acta Crystallographica C 45, 1861, 1989; COD 2018872). The relaxed volume is 0.6% larger. In the measured cell, the relaxed fractional coordinates put every atom within 0.04 Å of its measured place."], "notes_on_the_results": {"notes": ["Relaxed Ca₅(BO₃)₃F: space group Cm, 18 atoms in the primitive cell, 12.67 Å³ per atom, 2.88 g/cm³", "Neighbours: Ca1 has 4 O (1 at 2.27, 1 at 2.32 and 2 at 2.38 Å) and 2 F at 2.36 and 2.46 Å [CaO₄F₂ octahedron, angles 81 to 101°]. Ca2 has 5 O at 2.29 to 2.36 Å and 1 F at 2.39 Å [CaO₅F octahedron, angles 80 to 99°]. Ca3 has 8 O (6 at 2.33 to 2.54 and 2 at 2.90 to 3.01 Å). B1 and B2 have 3 O at 1.37 to 1.38 Å. O1 has 1 B at 1.37 Å and 4 Ca (1 at 2.27, 1 at 2.32 and 2 at 2.90 Å). O2, O3 and O5 have 1 B at 1.38 Å and 3 Ca at 2.30 to 2.51 Å. O4 has 1 B at 1.38 Å and 4 Ca (3 at 2.29 to 2.54 and 1 at 3.01 Å). F has 4 Ca (1 at 2.36, 2 at 2.39 and 1 at 2.46 Å). The shortest Ca–B distance is 2.77 Å and Ca–Ca 3.54 Å.", "Formation energy: −3.243 eV per atom, from fcc Ca (space group Fm-3m), α-rhombohedral B (space group R-3m), O₂ molecules and F₂ molecules.", "Magnetism: no moments survive from a start with parallel spins.", "Band gap (LAK): 4.79 eV, direct, at Γ."]}, "run_times": {"this_calculation": ["VASP, LAK single point (18 atoms, 20 k-points, spin-polarised, light settings): 3.4 min on 4 vCPUs (Intel Xeon).", "VASP, LAK single point (18 atoms, 84 k-points): 1.8 min on 16 vCPUs (AMD EPYC).", "The learned potential PET-OMat, finite-difference Hessian to precondition DFT's relaxation (18 atoms): 14 s on 4 vCPUs (AMD EPYC).", "VASP, LAK relaxation (18 atoms, 20 k-points, 5 steps): 4.2 min on 16 vCPUs (AMD EPYC).", "VASP, LAK single point with band energies (18 atoms, 48 k-points, bands at 109 k-points): 9.6 min on 16 vCPUs (AMD EPYC).", "Together these used 4.4 vCPU-hours."]}}